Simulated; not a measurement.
{"molecule": "Rh(CO)3(NO)", "what": "How tricarbonyl(nitrosyl)rhodium ionises, takes up an electron and breaks into ions, in the gas", "formula": "C3NO4Rh", "ligands": {"CO": "carbonyl", "NO": "nitrosyl"}, "about": "Each species is calculated as one molecule in vacuum, in its lowest form found. Molecules are chosen to fill series, and some have never been made.", "series": ["The ions of M(CO)3(NO), in the gas", "The ions of Rh(CO)ₙ(NO), in the gas", "Ions by the loss of CO from M(CO)3(NO), in the gas", "Ions by the loss of CO from Rh(CO)ₙ(NO), in the gas", "Ions by the loss of NO from M(CO)3(NO), in the gas", "Ions by the loss of NO from Rh(CO)ₙ(NO), in the gas"], "method": {"program": "PySCF 2.15.1, with density fitting. Our own code converges most of its orbitals, by direct minimisation, moves the atoms, and does some of its sums in a faster order.", "structures": "Relaxed in ωB97X-D3(BJ) and def2-TZVP (def2-SVP on C and H past 12 atoms), with core potentials beyond Kr, and with diffuse s and p functions for an anion. Differences of its forces gave the harmonic vibrations. Hirshfeld's charges and spins rest on spherical, spin-restricted Hartree–Fock atoms in their ground configurations, with fractional fillings.", "search": "A neutral's shapes, conformers and spins were searched with the learned potential OrbMol-v2, and then with DFT. Each ion was relaxed in its likely spins, first in def2-SVP, from the neutral's structure, from forms that the potential proposed and, with up to 8 atoms, from stretched and bent ones. It's the lowest form that any start reached, even if its bonds changed. Other isomers weren't searched for, and may lie lower.", "energies": "Differences of single points on those structures, with all electrons and scalar relativity (X2C), in x2c-TZVPPall with diffuse s, p and d functions (on H, x2c-TZVPall with a diffuse s). Each electronic state is the lowest found in ωB97X-D3(BJ), and the other methods start from it. Open shells are unrestricted, and so is a singlet where that was found to lower it. The main method is ωB97M-V, whose VV10 term is added after convergence, and B2GP-PLYP is a double hybrid. Each species has the spin that is lowest in ωB97M-V, unless all three other functionals put another lower. PBE0, and r²SCAN more so, tend to spread a hole or an extra electron too widely, which makes such ions too stable. An anion counts only if it holds its electron, in ωB97M-V and at its own structure, since the energy of one that doesn't depends on the basis.", "shared_terms": "Every method's value includes the same spin–orbit shift, from two-component X2C with Boettger's screening, in a split-valence basis, with 30% exact and 70% non-collinear Slater exchange, whose spin part is scaled where a transition metal's spin would otherwise change. In tests that scaling itself lowered a state by up to 0.14 eV (2% of an ionisation energy), and which states had it isn't recorded. The shift can also miss much of a degenerate level's lowering, which matters most in small radicals of heavy metals. Adiabatic values and thresholds are for 0 K, with the same unscaled zero-point energies. Vertical ones have none. An affinity is positive where the anion lies below the neutral.", "neutrals_whose_search_was_refined_in_PBE0-D3(BJ)_in_dft": ["Rh(CO)3(NO)", "Rh(CO)2(NO)", "CO", "Rh(CO)3", "NO"]}, "checks_against_measurements": ["On 24 measured vertical ionisation energies of transition metals' compounds (d⁰ and d¹⁰ halides and oxides, metallocenes and two carbonyls), ωB97M-V is off by a mean of 0.22 eV (2.3%), which passes the limit of 5% that was set beforehand, as do its trends. It had no case like this one, so this counts as unchecked.", "On 23 measured adiabatic ionisation energies of transition metals' compounds (small oxides, carbonyls, Cp compounds and three monofluorides), ωB97M-V is off by a mean of 0.22 eV (2.9%), which passes the limit of 5% that was set beforehand, as do its trends. It had no case like this one, so this counts as unchecked.", "On 36 measured adiabatic electron affinities of transition metals' compounds (mostly oxides and carbonyls, with only two halides), ωB97M-V is off by a mean of 0.20 eV (9.8%), which passes the limit of 12% that was set beforehand, as do its trends. It had no case like this one, so this counts as unchecked.", "On 14 measured vertical detachment energies (two thirds of them of metal halides' closed-shell anions), ωB97M-V is off by a mean of 0.13 eV (2.7%), but that is too few to judge. It gave no value for 1 more. Its mean signed error is -2.0%, and its largest is 0.22 eV. Its differences between related molecules are 17% off, and 5 of the 5 that are clearly not zero have the right sign. The other methods' mean errors are PBE0-D3(BJ) 11.1% on 14, r²SCAN-D4 15.0% on 14, B2GP-PLYP-D3(BJ) 5.4% on 14, CCSD(T) 1.2% on 14.", "On 16 measured thresholds of dissociative ionisation (of halomethanes, three hydrides and three carbonyls), ωB97M-V is off by a mean of 0.25 eV (2.1%), which passes the limit of 3% that was set beforehand, as do its trends. It had no case like this one, so this counts as unchecked.", "Vertical affinities and the other thresholds have no check of their own."], "check_of_the_search": "120 of these molecules, of up to 25 atoms, were drawn at random and calculated again from other starts, with twice the search. Of 63 main-group ones, 59 kept their ionisation energies and adiabatic affinity within 0.05 eV (about 0.5% of an ionisation energy), and in 1 a value changed by over 0.2 eV or only one search found the ion. Of 57 with a transition metal, 54 kept their ionisation energies and adiabatic affinity within 0.05 eV (about 0.5% of an ionisation energy), and in none a value changed by over 0.2 eV or only one search found the ion.", "check_in_a_second_code": "Psi4 1.11 repeated ωB97M-V's single points for 56 small molecules drawn at random, from its own first guess and with no search for the electronic state. Of 99 adiabatic ionisation energies and affinities, 88 agree within 0.02 eV (about 0.2% of an ionisation energy, or 1% of an affinity), and 9 differ by over 0.1 eV. In 8 of those Psi4's total energies are the higher, as they would be if it stopped in a higher state. The median difference is 0.3 meV. ", "doubts": ["Some of these results are doubtful; see the notes after them."], "ionisation": {"vertical_ionisation_energy": {"eV": {"ωB97M-V": 8.7, "PBE0-D3(BJ)": 8.85, "r²SCAN-D4": 8.97, "B2GP-PLYP-D3(BJ)": 10.26}, "agreement": "They agree on its sign, and span 1.56 eV (18% of ωB97M-V's).", "of_which_eV": {"spin–orbit": -0.02}}, "adiabatic_ionisation_energy": {"eV": {"ωB97M-V": 7.26, "PBE0-D3(BJ)": 7.69, "r²SCAN-D4": 8.21, "B2GP-PLYP-D3(BJ)": 8.67}, "agreement": "They agree on its sign, and span 1.41 eV (19% of ωB97M-V's).", "of_which_eV": {"zero-point": 0.0, "spin–orbit": 0.01}}, "the_ion's_relaxation_from_the_neutral's_structure_in_ωB97M-V_eV": -1.47, "the_orbital_that_is_emptied_in_ωB97M-V": {"percent_on": {"Rh 4d": 44, "O 2p": 20, "N 2p": 12, "C 2s": 11, "C 2p": 10, "beyond the free atoms' filled and partly filled shells": 4}, "rms_radius_Å": 1.8, "without_that_electron_it_is_a": "doublet"}}, "attachment": {"vertical_electron_affinity": {"eV": {"ωB97M-V": 0.59, "PBE0-D3(BJ)": 0.63, "r²SCAN-D4": 0.54, "B2GP-PLYP-D3(BJ)": 0.15}, "agreement": "They agree on its sign, and span 0.48 eV (81% of ωB97M-V's).", "of_which_eV": {"spin–orbit": 0.01}}, "adiabatic_electron_affinity": {"eV": {"ωB97M-V": 1.54, "PBE0-D3(BJ)": 1.63, "r²SCAN-D4": 1.66, "B2GP-PLYP-D3(BJ)": 0.81}, "agreement": "They agree on its sign, and span 0.85 eV (55% of ωB97M-V's).", "of_which_eV": {"zero-point": 0.07, "spin–orbit": 0.0}}, "anion's_vertical_detachment_energy": {"eV": {"ωB97M-V": 2.32, "PBE0-D3(BJ)": 2.38, "r²SCAN-D4": 2.23, "B2GP-PLYP-D3(BJ)": 2.54}, "agreement": "They agree on its sign, and span 0.31 eV (13% of ωB97M-V's).", "of_which_eV": {"spin–orbit": 0.0}}, "the_ion's_relaxation_from_the_neutral's_structure_in_ωB97M-V_eV": -0.9, "the_extra_electron's_orbital_in_the_relaxed_anion_in_ωB97M-V": {"percent_on": {"N 2p": 42, "O 2p": 29, "Rh 4d": 13, "C 2p": 9}, "rms_radius_Å": 1.9, "note": "One of the two states is a broken-symmetry singlet, which can make this orbital too local.", "without_that_electron_it_is_a": "singlet"}}, "breaking": {"a_threshold_is": "The least energy that an electron has to bring, for two parts at rest in their lowest forms. An ion can appear later than that, since no barrier or rate of breaking is calculated, and attachment happens only at the molecule's resonances, which aren't calculated either. A negative threshold means that the step gives out energy. To break a bond into neutrals or an ion pair, an electron usually has to excite the molecule first, which can take several eV more than the energy given. Only the breaks that are listed were calculated, and another, such as one within a ligand or the loss of H2 or HX, may need less.", "breaks": [{"parts": [{"species": "Rh(CO)2(NO)", "name": "dicarbonyl(nitrosyl)rhodium", "spins": {"Rh(CO)2(NO)": "singlet", "Rh(CO)2(NO)⁺": "doublet", "Rh(CO)2(NO)⁻": "doublet"}, "in_ωB97M-V_eV": {"adiabatic ionisation energy": 7.91, "adiabatic electron affinity": 1.85}}, {"species": "CO", "name": "carbon monoxide", "spins": {"CO": "singlet", "CO⁺": "doublet"}, "in_ωB97M-V_eV": {"adiabatic ionisation energy": 14.21}, "notes": ["No form of CO⁻ was found that holds its electron and lies less than 1 eV above CO, in ωB97X-D3(BJ) and without zero-point energy."]}], "thresholds": [{"bond dissociation energy at 0 K": "Rh(CO)3(NO) → Rh(CO)2(NO) + CO", "eV": {"ωB97M-V": 0.8, "PBE0-D3(BJ)": 1.03, "r²SCAN-D4": 1.21, "B2GP-PLYP-D3(BJ)": 1.57}, "agreement": "They agree on its sign, and span 0.77 eV (96% of ωB97M-V's).", "of_which_eV": {"zero-point": -0.09, "spin–orbit": 0.0}}, {"dissociative ionisation": "e⁻ + Rh(CO)3(NO) → Rh(CO)2(NO)⁺ + CO + 2 e⁻", "eV": {"ωB97M-V": 8.71, "PBE0-D3(BJ)": 9.2, "r²SCAN-D4": 9.64, "B2GP-PLYP-D3(BJ)": 10.33}, "agreement": "They agree on its sign, and span 1.62 eV (19% of ωB97M-V's).", "of_which_eV": {"zero-point": -0.09, "spin–orbit": 0.0}, "dissociation_energy_of_Rh(CO)3(NO)⁺_into_these_in_ωB97M-V_eV": 1.45}, {"dissociative ionisation": "e⁻ + Rh(CO)3(NO) → Rh(CO)2(NO) + CO⁺ + 2 e⁻", "eV": {"ωB97M-V": 15.02, "PBE0-D3(BJ)": 15.01, "r²SCAN-D4": 15.04, "B2GP-PLYP-D3(BJ)": 15.6}, "agreement": "They agree on its sign, and span 0.59 eV (4% of ωB97M-V's).", "of_which_eV": {"zero-point": -0.09, "spin–orbit": 0.0}, "dissociation_energy_of_Rh(CO)3(NO)⁺_into_these_in_ωB97M-V_eV": 7.76}, {"dissociative attachment": "e⁻ + Rh(CO)3(NO) → Rh(CO)2(NO)⁻ + CO", "eV": {"ωB97M-V": -1.05, "PBE0-D3(BJ)": -0.97, "r²SCAN-D4": -0.89, "B2GP-PLYP-D3(BJ)": 0.03}, "agreement": "They leave its sign open, as one is within 0.05 eV of zero, and span 1.08 eV (103% of ωB97M-V's).", "of_which_eV": {"zero-point": -0.12, "spin–orbit": 0.0}, "dissociation_energy_of_Rh(CO)3(NO)⁻_into_these_in_ωB97M-V_eV": 0.49}, {"ion pair": "e⁻ + Rh(CO)3(NO) → Rh(CO)2(NO)⁻ + CO⁺ + e⁻", "eV": {"ωB97M-V": 13.16, "PBE0-D3(BJ)": 13.0, "r²SCAN-D4": 12.94, "B2GP-PLYP-D3(BJ)": 14.06}, "agreement": "They agree on its sign, and span 1.12 eV (9% of ωB97M-V's).", "of_which_eV": {"zero-point": -0.11, "spin–orbit": 0.0}}]}, {"parts": [{"species": "Rh(CO)3", "name": "tricarbonylrhodium", "spins": {"Rh(CO)3": "doublet", "Rh(CO)3⁺": "singlet", "Rh(CO)3⁻": "singlet"}, "in_ωB97M-V_eV": {"adiabatic ionisation energy": 7.27, "adiabatic electron affinity": 2.15}}, {"species": "NO", "name": "nitric oxide", "spins": {"NO": "doublet", "NO⁺": "singlet", "NO⁻": "triplet"}, "in_ωB97M-V_eV": {"adiabatic ionisation energy": 9.35, "adiabatic electron affinity": 0.11}}], "thresholds": [{"bond dissociation energy at 0 K": "Rh(CO)3(NO) → Rh(CO)3 + NO", "eV": {"ωB97M-V": 1.13, "PBE0-D3(BJ)": 1.45, "r²SCAN-D4": 1.94, "B2GP-PLYP-D3(BJ)": 2.32}, "agreement": "They agree on its sign, and span 1.19 eV (105% of ωB97M-V's).", "of_which_eV": {"zero-point": -0.1, "spin–orbit": 0.0}}, {"dissociative ionisation": "e⁻ + Rh(CO)3(NO) → Rh(CO)3⁺ + NO + 2 e⁻", "eV": {"ωB97M-V": 8.4, "PBE0-D3(BJ)": 8.96, "r²SCAN-D4": 9.66, "B2GP-PLYP-D3(BJ)": 9.94}, "agreement": "They agree on its sign, and span 1.54 eV (18% of ωB97M-V's).", "of_which_eV": {"zero-point": -0.05, "spin–orbit": 0.0}, "dissociation_energy_of_Rh(CO)3(NO)⁺_into_these_in_ωB97M-V_eV": 1.14}, {"dissociative ionisation": "e⁻ + Rh(CO)3(NO) → Rh(CO)3 + NO⁺ + 2 e⁻", "eV": {"ωB97M-V": 10.48, "PBE0-D3(BJ)": 11.02, "r²SCAN-D4": 11.53, "B2GP-PLYP-D3(BJ)": 11.66}, "agreement": "They agree on its sign, and span 1.18 eV (11% of ωB97M-V's).", "of_which_eV": {"zero-point": -0.07, "spin–orbit": 0.01}, "dissociation_energy_of_Rh(CO)3(NO)⁺_into_these_in_ωB97M-V_eV": 3.22}, {"dissociative attachment": "e⁻ + Rh(CO)3(NO) → Rh(CO)3⁻ + NO", "eV": {"ωB97M-V": -1.02, "PBE0-D3(BJ)": -0.87, "r²SCAN-D4": -0.58, "B2GP-PLYP-D3(BJ)": -0.38}, "agreement": "They agree on its sign, and span 0.64 eV (63% of ωB97M-V's).", "of_which_eV": {"zero-point": -0.12, "spin–orbit": 0.0}, "dissociation_energy_of_Rh(CO)3(NO)⁻_into_these_in_ωB97M-V_eV": 0.52}, {"dissociative attachment": "e⁻ + Rh(CO)3(NO) → Rh(CO)3 + NO⁻", "eV": {"ωB97M-V": 1.02, "PBE0-D3(BJ)": 1.25, "r²SCAN-D4": 1.64, "B2GP-PLYP-D3(BJ)": 2.26}, "agreement": "They agree on its sign, and span 1.24 eV (122% of ωB97M-V's).", "of_which_eV": {"zero-point": -0.14, "spin–orbit": 0.01}, "dissociation_energy_of_Rh(CO)3(NO)⁻_into_these_in_ωB97M-V_eV": 2.56}, {"ion pair": "e⁻ + Rh(CO)3(NO) → Rh(CO)3⁺ + NO⁻ + e⁻", "eV": {"ωB97M-V": 8.29, "PBE0-D3(BJ)": 8.76, "r²SCAN-D4": 9.36, "B2GP-PLYP-D3(BJ)": 9.88}, "agreement": "They agree on its sign, and span 1.59 eV (19% of ωB97M-V's).", "of_which_eV": {"zero-point": -0.09, "spin–orbit": 0.01}}]}], "notes": ["In ωB97M-V the lowest dissociative ionisation here is e⁻ + Rh(CO)3(NO) → Rh(CO)3⁺ + NO + 2 e⁻, at 8.40 eV. Another is lower in r²SCAN-D4.", "In ωB97M-V the lowest dissociative attachment here is e⁻ + Rh(CO)3(NO) → Rh(CO)2(NO)⁻ + CO, at -1.05 eV. Another is lower in B2GP-PLYP-D3(BJ)."]}, "structures": [{"species": "Rh(CO)3(NO)", "spin": "singlet", "in_ωB97X-D3(BJ)": {"parts": [{"part": "Rh", "count": 1, "Hirshfeld_charge_e": 0.2}, {"part": "CO", "count": 3, "distances_Å": {"Rh–C": 1.978}, "Hirshfeld_charge_e": -0.04}, {"part": "NO", "count": 1, "distances_Å": {"Rh–N": 1.771}, "Hirshfeld_charge_e": -0.08}], "angles_degrees": {"C–Rh–C": [99, 100], "C–Rh–N": [118, 119]}, "zero_point_energy_eV": 0.855, "atoms_Å": "Rh 0.000 0.000 0.000; C -1.319 0.186 -1.462; O -2.075 0.247 -2.304; C -0.924 1.048 1.399; O -1.447 1.609 2.232; C 1.322 1.345 -0.597; O 2.113 2.082 -0.935; N 0.576 -1.621 0.423; O 0.946 -2.666 0.705"}}, {"species": "Rh(CO)3(NO)⁺", "spin": "doublet", "⟨S²⟩_in_ωB97M-V": 0.76, "starts_relaxed": {"by the learned potential": 20, "by DFT": 3}, "in_ωB97X-D3(BJ)": {"parts": [{"part": "Rh", "count": 1, "Hirshfeld_charge_e": 0.3, "Hirshfeld_spin": 0.1}, {"part": "CO", "count": 2, "distances_Å": {"Rh–C": 1.981}, "Hirshfeld_charge_e": 0.17, "Hirshfeld_spin": 0.01}, {"part": "CO", "count": 1, "distances_Å": {"Rh–C": 1.919}, "Hirshfeld_charge_e": 0.15, "Hirshfeld_spin": 0.02}, {"part": "NO", "count": 1, "distances_Å": {"Rh–N": 2.059}, "Hirshfeld_charge_e": 0.21, "Hirshfeld_spin": 0.87}], "angles_degrees": {"C–Rh–C": [89, 177], "C–Rh–N": [91, 177]}, "zero_point_energy_eV": 0.858, "atoms_Å": "Rh 0.000 0.000 0.000; C -1.332 -0.689 -1.295; O -2.092 -1.059 -2.028; C 1.260 0.779 1.316; O 1.963 1.238 2.056; C -0.188 1.739 -0.791; O -0.303 2.757 -1.247; N 0.272 -1.883 0.787; O -0.185 -2.529 1.596"}}, {"species": "Rh(CO)3(NO)⁻", "spin": "doublet", "⟨S²⟩_in_ωB97M-V": 0.79, "starts_relaxed": {"by the learned potential": 20, "by DFT": 2}, "in_ωB97X-D3(BJ)": {"parts": [{"part": "Rh", "count": 1, "Hirshfeld_charge_e": 0.06, "Hirshfeld_spin": -0.04}, {"part": "CO", "count": 1, "distances_Å": {"Rh–C": 1.922}, "Hirshfeld_charge_e": -0.27, "Hirshfeld_spin": 0.06}, {"part": "CO", "count": 2, "distances_Å": {"Rh–C": 1.905}, "Hirshfeld_charge_e": -0.26, "Hirshfeld_spin": 0.0}, {"part": "NO", "count": 1, "distances_Å": {"Rh–N": 2.008}, "Hirshfeld_charge_e": -0.28, "Hirshfeld_spin": 0.98}], "angles_degrees": {"C–Rh–C": [103, 104, 118], "C–Rh–N": [103, 105, 125]}, "zero_point_energy_eV": 0.787, "atoms_Å": "Rh 0.000 0.000 0.000; C -1.285 -0.156 -1.420; O -2.080 -0.094 -2.256; C -0.619 0.549 1.716; O -1.009 0.983 2.712; C 1.120 1.435 -0.543; O 1.753 2.348 -0.855; N 0.627 -1.880 0.323; O 0.932 -2.628 1.180"}}], "notes_on_the_results": {"doubts": ["ωB97M-V lies 0.56 eV outside the other functionals' range for e⁻ + Rh(CO)3(NO) → Rh(CO)3⁺ + NO + 2 e⁻ (and over 0.3 eV for the adiabatic ionisation energy and 4 more thresholds), so the main value is unsure. In smaller compounds of transition metals where it did so, CCSD(T) usually lay towards the others.", "The double hybrid lies 1.29 eV outside the other functionals' range for the vertical ionisation energy (and over 0.6 eV for the adiabatic electron affinity and 4 thresholds). Either side may be wrong, as where one determinant describes a species badly.", "In the reference determinant of B2GP-PLYP-D3(BJ), Rh(CO)3(NO)⁻ is a mixture of spins (⟨S²⟩ is 1.14, against 0.75 for a pure doublet), which makes B2GP-PLYP-D3(BJ) less sure.", "In the reference determinant of B2GP-PLYP-D3(BJ), Rh(CO)2(NO)⁻ is a mixture of spins (⟨S²⟩ is 1.31, against 0.75 for a pure doublet), which makes B2GP-PLYP-D3(BJ) less sure.", "In the reference determinant of B2GP-PLYP-D3(BJ), Rh(CO)3(NO)⁺ at the neutral's structure is a mixture of spins (⟨S²⟩ is 1.31, against 0.75 for a pure doublet), which makes B2GP-PLYP-D3(BJ) less sure.", "In B2GP-PLYP-D3(BJ), Rh(CO)3(NO)⁺ at the neutral's structure slid away from the electronic state that it started in.", "In ωB97M-V, Rh(CO)3(NO) at the anion's structure is a mixture of spins (⟨S²⟩ is 0.47, against 0.00 for a pure singlet), and no energy is corrected for that."]}, "run_times": ["ωB97X-D3(BJ) relaxations of a neutral species, with its vibrations, and its single points in four functionals and with spin–orbit coupling, and its ions at that structure, its Hartree–Fock orbitals and its dipole in small fields, in PySCF, 3 runs (7 to 9 atoms): 642 to 1,147 s each on 8 vCPUs (AMD EPYC).", "search over the ions' shapes, conformers and spins, with the learned potential OrbMol-v2, 3 runs (7 to 9 atoms): 29 to 43 s each on 4 vCPUs (AMD EPYC).", "ωB97X-D3(BJ) relaxations of a cation, with its vibrations, and its single points in four functionals and with spin–orbit coupling, in PySCF, 3 runs (7 to 9 atoms): 638 to 1,274 s each on 8 vCPUs (AMD EPYC, Intel Xeon).", "ωB97X-D3(BJ) relaxations of an anion, with its vibrations, and its single points in four functionals and with spin–orbit coupling, in PySCF, 3 runs (7 to 9 atoms): 781 to 2,836 s each on 8 vCPUs (AMD EPYC, Intel Xeon).", "ωB97X-D3(BJ) relaxations of a neutral species, with its vibrations, and its single points in four functionals and with spin–orbit coupling, and its ions at that structure, its Hartree–Fock orbitals and its dipole in small fields, in PySCF, 2 runs (2 atoms): 21 to 32 s each on 4 vCPUs (AMD EPYC).", "ωB97X-D3(BJ) relaxations of a cation, with its vibrations, and its single points in four functionals and with spin–orbit coupling, in PySCF, 2 runs (2 atoms): 20 to 26 s each on 4 vCPUs (AMD EPYC).", "ωB97X-D3(BJ) relaxations of an anion, in PySCF (2 atoms): 14 s on 4 vCPUs (AMD EPYC).", "ωB97X-D3(BJ) relaxations of an anion, with its vibrations, and its single points in four functionals and with spin–orbit coupling, in PySCF (2 atoms): 55 s on 4 vCPUs (AMD EPYC).", "a repeat of two charges' ωB97M-V single points, for the orbital between them, in PySCF (9 atoms): 204 s on 8 vCPUs (AMD EPYC)."]}